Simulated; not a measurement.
{"series": "On fluorinated bixbyite In₂O₃(111), with 3.4 F per nm², one In atom takes one tfac after another", "what_changes": "their number", "about": "These values are gathered from the members' own records, and the series may have further members that aren't given here. A pair of members is compared in the methods that have both. The methods disagree on it if two put it in opposite orders, each by more than any stated margin, and it's otherwise too close to tell if one is within that margin. Signs are counted likewise. A percentage is null where the mean size is within the margin. Agreement between methods doesn't show that they're right.", "quantities": [{"quantity": "the energy to take up the last ligand from its acid, in eV", "methods_and_checks": ["A model of a step in thermal atomic layer etching. Materials and reagents are varied systematically, so this pair needn't be a known or workable etch. Each value is the energy of its equation's right side less the left, so a large positive one is a very unfavourable step. What isn't in square brackets is a gas. Each gas is the one written molecule, though some would condense or form dimers, as those of Al and Ga do strongly. Plane-wave PAW DFT, with no zero-point terms. Learned potentials proposed the structures, r²SCAN+rVV10 converged them, and any other method is a single point on those. RPBE has no dispersion term, so can put a state that dispersion binds, as it does a large adsorbed molecule, far too high. This sort missed our check against the temperatures at which chlorosilanes and TiCl₄ begin to etch fluoride powders, which tests only an order. Over 17 cases, the energy of an atom's whole removal from one flat face in r²SCAN+rVV10 put 28 of 38 like pairs (74%) in the measured order, where the mark was 75% and chance gives 50%. Those cases rest on seven slabs, and no other ligand or sort of surface was tested. With two or more ligands on the atom, one search alone can miss a far lower form. "], "members": [{"member": "1", "note": "[surface] + Htfac → [In with 1 tfac] + HF. With 1 tfac, 1 of the surface's own F has gone to a new site, and that state's energy includes this, on which the methods can differ much. tfac is trifluoroacetylacetonate.", "r²SCAN+rVV10": -0.26, "HSE06-D3(BJ)": -0.33, "rev-vdW-DF2": -0.04, "RPBE": 0.9, "ωB97M-V": -0.35}, {"member": "2", "note": "[In with 1 tfac] + Htfac → [In with 2 tfac] + HF. With 1 tfac, 1 of the surface's own F has gone to a new site, and that state's energy includes this, on which the methods can differ much. With 2 tfac, 2 of the surface's own F have gone to new sites, and that state's energy includes this, on which the methods can differ much. tfac is trifluoroacetylacetonate. By a learned potential, the surface with 2 tfac on its In atom and 2 F fewer is metastable by about 1.1 eV.", "r²SCAN+rVV10": 0.26, "HSE06-D3(BJ)": 0.21, "RPBE": 1.82, "ωB97M-V": 0.14}, {"member": "3", "note": "[In with 2 tfac] + Htfac → [In with 3 tfac] + HF. With 2 tfac, 2 of the surface's own F have gone to new sites, and that state's energy includes this, on which the methods can differ much. With 3 tfac, 3 of the surface's own F have gone to new sites, and that state's energy includes this, on which the methods can differ much. tfac is trifluoroacetylacetonate. By a learned potential, the surface with 2 tfac on its In atom and 2 F fewer is metastable by about 1.1 eV.", "r²SCAN+rVV10": 0.48, "HSE06-D3(BJ)": 0.46, "rev-vdW-DF2": 0.71, "RPBE": 2.11, "ωB97M-V": 0.36}]}, {"quantity": "the energy for the atom to leave with its ligands, in eV", "methods_and_checks": ["A model of a step in thermal atomic layer etching. Materials and reagents are varied systematically, so this pair needn't be a known or workable etch. Each value is the energy of its equation's right side less the left, so a large positive one is a very unfavourable step. What isn't in square brackets is a gas. Each gas is the one written molecule, though some would condense or form dimers, as those of Al and Ga do strongly. Plane-wave PAW DFT, with no zero-point terms. Learned potentials proposed the structures, r²SCAN+rVV10 converged them, and any other method is a single point on those. RPBE has no dispersion term, so can put a state that dispersion binds, as it does a large adsorbed molecule, far too high. This sort missed our check against the temperatures at which chlorosilanes and TiCl₄ begin to etch fluoride powders, which tests only an order. Over 17 cases, the energy of an atom's whole removal from one flat face in r²SCAN+rVV10 put 28 of 38 like pairs (74%) in the measured order, where the mark was 75% and chance gives 50%. Those cases rest on seven slabs, and no other ligand or sort of surface was tested. With two or more ligands on the atom, one search alone can miss a far lower form. "], "members": [{"member": "1", "note": "[In with 1 tfac] → [vacancy] + InF₂(tfac). With 1 tfac, 1 of the surface's own F has gone to a new site, and that state's energy includes this, on which the methods can differ much.", "r²SCAN+rVV10": 6.07, "HSE06-D3(BJ)": 5.66, "rev-vdW-DF2": 4.9, "RPBE": 2.47, "ωB97M-V": 6.14}, {"member": "2", "note": "[In with 2 tfac] → [vacancy] + InF(tfac)₂. With 2 tfac, 2 of the surface's own F have gone to new sites, and that state's energy includes this, on which the methods can differ much. By a learned potential, the surface with 2 tfac on its In atom and 2 F fewer is metastable by about 1.1 eV.", "r²SCAN+rVV10": 5.34, "HSE06-D3(BJ)": 5.01, "rev-vdW-DF2": 4.05, "ωB97M-V": 5.49}, {"member": "3", "note": "[In with 3 tfac] → [vacancy] + In(tfac)₃. With 3 tfac, 3 of the surface's own F have gone to new sites, and that state's energy includes this, on which the methods can differ much. By a learned potential, the surface with 3 tfac on its In atom and 3 F fewer is metastable by about 1.0 eV.", "r²SCAN+rVV10": 4.34, "HSE06-D3(BJ)": 4.1, "rev-vdW-DF2": 2.96, "ωB97M-V": 4.57}]}, {"quantity": "the energy of the whole removal from this site, in eV", "methods_and_checks": ["A model of a step in thermal atomic layer etching. Materials and reagents are varied systematically, so this pair needn't be a known or workable etch. Each value is the energy of its equation's right side less the left, so a large positive one is a very unfavourable step. What isn't in square brackets is a gas. Each gas is the one written molecule, though some would condense or form dimers, as those of Al and Ga do strongly. Plane-wave PAW DFT, with no zero-point terms. Learned potentials proposed the structures, r²SCAN+rVV10 converged them, and any other method is a single point on those. RPBE has no dispersion term, so can put a state that dispersion binds, as it does a large adsorbed molecule, far too high. This sort missed our check against the temperatures at which chlorosilanes and TiCl₄ begin to etch fluoride powders, which tests only an order. Over 17 cases, the energy of an atom's whole removal from one flat face in r²SCAN+rVV10 put 28 of 38 like pairs (74%) in the measured order, where the mark was 75% and chance gives 50%. Those cases rest on seven slabs, and no other ligand or sort of surface was tested. With two or more ligands on the atom, one search alone can miss a far lower form. "], "members": [{"member": "1", "note": "[surface] + Htfac → [vacancy] + InF₂(tfac) + HF.", "r²SCAN+rVV10": 5.81, "HSE06-D3(BJ)": 5.33, "rev-vdW-DF2": 4.86, "RPBE": 3.37, "ωB97M-V": 5.79}, {"member": "2", "note": "[surface] + 2 Htfac → [vacancy] + InF(tfac)₂ + 2 HF.", "r²SCAN+rVV10": 5.33, "HSE06-D3(BJ)": 4.9, "rev-vdW-DF2": 4.54, "RPBE": 3.24, "ωB97M-V": 5.28}, {"member": "3", "note": "[surface] + 3 Htfac → [vacancy] + In(tfac)₃ + 3 HF.", "r²SCAN+rVV10": 4.81, "HSE06-D3(BJ)": 4.45, "rev-vdW-DF2": 4.15, "RPBE": 3.24, "ωB97M-V": 4.72}], "agreement": {"margin": 0.03, "all methods but RPBE": {"on_each_member's_sign": {"agree": 3, "disagree": 0}, "on_each_pair's_order": {"agree": 3, "disagree": 0}}, "all methods": {"on_each_member's_sign": {"agree": 3, "disagree": 0}, "on_each_pair's_order": {"agree": 2, "disagree": 0, "too_close_to_tell": 1}}, "HSE06-D3(BJ) against r²SCAN+rVV10": {"on_each_member's_sign": {"agree": 3, "disagree": 0}, "on_each_pair's_order": {"agree": 3, "disagree": 0}, "mean_difference": -0.423, "mean_absolute_difference_as_percent_of_the_mean_size": 8.0, "mean_absolute_difference_in_changes_between_members_as_percent_of_their_mean_size": 12.0}, "rev-vdW-DF2 against r²SCAN+rVV10": {"on_each_member's_sign": {"agree": 3, "disagree": 0}, "on_each_pair's_order": {"agree": 3, "disagree": 0}, "mean_difference": -0.8, "mean_absolute_difference_as_percent_of_the_mean_size": 15.0, "mean_absolute_difference_in_changes_between_members_as_percent_of_their_mean_size": 29.0}, "ωB97M-V against r²SCAN+rVV10": {"on_each_member's_sign": {"agree": 3, "disagree": 0}, "on_each_pair's_order": {"agree": 3, "disagree": 0}, "mean_difference": -0.0533, "mean_absolute_difference_as_percent_of_the_mean_size": 1.0, "mean_absolute_difference_in_changes_between_members_as_percent_of_their_mean_size": 7.0}, "RPBE against r²SCAN+rVV10": {"on_each_member's_sign": {"agree": 3, "disagree": 0}, "on_each_pair's_order": {"agree": 2, "disagree": 0, "too_close_to_tell": 1}, "mean_difference": -2.03, "mean_absolute_difference_as_percent_of_the_mean_size": 38.2, "mean_absolute_difference_in_changes_between_members_as_percent_of_their_mean_size": 87.0}}}]}